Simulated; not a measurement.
{"formula": "YAl3C3", "space_group": "P6_3/mmc", "property": "electric field gradients and quadrupole couplings", "method": {"name": "r²SCAN", "program": "dft", "known_error": "In our tests on 74 crystals, 83 quadrupole couplings of various elements lay typically 10% from the measured ones, and within 25% four times in five, though small ones can be far off."}, "notes": ["The gradients are for atoms at rest. Vzz is the tensor's principal value of largest size. A coupling is the size of eQVzz/h, for the isotope's tabulated quadrupole moment Q (Stone, IAEA, INDC(NDS)-0833, 2021). A site's number counts its element's sites in the structure's order.", "The remaining notes are on the crystal's structure and ground state.", "In an intermetallic compound, boride, carbide or silicide of a transition metal, the gap in r²SCAN can be too wide as well as too narrow."], "values": {"sites": {"Y": {"Vzz_1e21_V_per_m2": -2.4, "asymmetry": 0.0}, "Al1": {"Vzz_1e21_V_per_m2": 6.57, "asymmetry": 0.0, "Vzz_axis": "along c", "isotope": "27Al", "quadrupole_coupling_size_MHz": 23.3, "highest_NQR_line_MHz": 6.99}, "Al2": {"Vzz_1e21_V_per_m2": -0.84, "asymmetry": 0.0, "Vzz_axis": "along c (towards a neighbouring C)", "isotope": "27Al", "quadrupole_coupling_size_MHz": 2.96, "highest_NQR_line_MHz": 0.889}, "C1": {"Vzz_1e21_V_per_m2": 0.66, "asymmetry": 0.0}, "C2": {"Vzz_1e21_V_per_m2": 0.061, "asymmetry": 0.0}}}, "structure": {"cell": {"a": 3.421, "c": 17.275}, "sites": [["Y", "2a", 0, 0, 0], ["Al", "2c", "1/3", "2/3", 0.25], ["Al", "4f", "1/3", "2/3", 0.6342], ["C", "2d", "1/3", "2/3", 0.75], ["C", "4f", "1/3", "2/3", 0.0935]], "relaxed_in": "r²SCAN", "starting_structure": "a calculated one from the Materials Project"}, "ground_state": {"method": "r²SCAN", "program": "dft", "energy_above_hull_meV_per_atom": 0, "magnetic_order": "none"}, "notes_on_the_results": {"notes": ["By Löwdin's projections, Al1's p orbital along the axis of Vzz holds 0.43 electrons, and the two across it 0.52 each on average; Al2's p orbital along the axis of Vzz holds 0.56 electrons, and the two across it 0.54 each on average. These counts move charge from anions to cations, so they compare only between sites with like neighbours, and to about 0.03 electron. So small an imbalance says little about the gradient."]}, "run_times": {"this_property": ["r²SCAN single point with electric field gradients (14 atoms, 363 k-points): 6 s on 4 vCPUs (AMD EPYC).", "r²SCAN single point (14 atoms, 363 k-points): 9 s on 4 vCPUs (Intel Xeon).", "Together these used 60 vCPU-seconds."]}}